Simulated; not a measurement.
{"formula": "TaSe2", "space_group": "P6_3/mmc", "property": "Bader charges", "method": {"name": "r²SCAN+rVV10, with Bader's analysis of the density", "program": "our DFT code", "known_error": "In our tests on over 100 crystals, our DFT code's and VASP's mean charges of an element differed by 0.01 e in the median, and by about 0.3 e at most, in perchlorates, where our DFT code's match a calculation with all the electrons."}, "notes": ["A Bader charge is not an oxidation state: in a salt it's usually smaller, and in an alloy it also counts how the atoms share the space.", "Our own script averages the atoms' charges, and gives any maximum of the density on a bond between two like atoms of a non-metal or metalloid to those atoms.", "The values leave out spin–orbit coupling.", "The remaining notes are on the crystal's structure and ground state.", "The ground state's band edges weren't searched for again with spin–orbit coupling, so its gap with that may be too wide. The ground state's two gaps alone don't show whether spin–orbit coupling has inverted the bands.", "The magnetic orders were compared without spin–orbit coupling, which is strong on Ta, and can change which is lowest.", "r²SCAN+rVV10 can choose the wrong magnetic order, or give one to a crystal that really has none."], "caution": "The crystal's structure or ground state is in some doubt; see the notes after the results.", "values": {"mean_charges_e": {"Ta": 1.64, "Se": -0.82}, "mean_basin_volumes_Å3": {"Ta": 13.9, "Se": 26.4}}, "structure": {"cell": {"a": 3.453, "c": 12.928}, "sites": [["Ta", "2b", 0, 0, 0.25], ["Se", "4f", "1/3", "2/3", 0.1211]], "relaxed_in": "r²SCAN+rVV10", "starting_structure": "a measured one from the Crystallography Open Database"}, "ground_state": {"method": "r²SCAN+rVV10", "program": "our DFT code", "energy_above_hull_meV_per_atom": 0, "magnetic_order": "antiferromagnetic"}, "notes_on_the_results": {"notes": ["The remaining notes are on the crystal's structure and ground state.", "Calculated moments can open a gap as narrow as this crystal's in one that is really a metal, as r²SCAN's do in TaSe₂, though a real gap may also be wider."]}, "run_times": {"this_property": ["Our DFT code, r²SCAN+rVV10 single point with Bader charges (24 atoms, 256 k-points, spin-polarised): 1.8 min on 16 vCPUs (AMD EPYC)."]}}